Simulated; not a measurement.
{"material": "amorphous Al₁O₀.₆N₀.₆ on monolayer WSe₂", "family": "amorphous insulators on monolayer channels", "design": {"channel": "WSe2", "host": "Al", "guest": null, "share": 0.3, "nitrogen": 0.5}, "what": "one periodic stack of amorphous Al₁O₀.₆N₀.₆ and monolayer WSe₂, with two interfaces", "formula": "Al74W12H8N46O46Se24", "method": "A stack is periodic, with one perfect trigonal prismatic sheet of 12 formula units between the two faces of a film of the insulator. The film was melted and quenched alone by the learned potential PET-MAD, with every mass set to 25 u, and four hydrogens on each face, which extra anions balance (two H₂O in an oxide). Restraints kept it within 21 Å, the anions apart, and each hydrogen on an anion near its face. That potential, with D3's dispersion, laid the sheet on the film and set the stack's height. Then r²SCAN+rVV10 relaxed its atoms for up to about eight steps at Γ, and r²SCAN at one other k-point lined up the sheet and the film's middle by the potentials at their atoms. The insulator's edges are medians over 6 cells of the glass alone, which PET-MAD quenched and r²SCAN relaxed. They are from PBE0 with 1/ε∞ of exact exchange, in one snapshot of PET-MAD's zero-point and 300 K vibrations. The sheet is cut from the 2H crystal, as r²SCAN+rVV10 relaxes that. Its edges are the free sheet's in HSE06, each moved as spin–orbit coupling moves r²SCAN's. The code is our DFT code, but for the crystal, the spin–orbit shifts and the glass's ε∞, which are VASP's.", "check_against_measurements": {"summary": "This method failed its check, against 20 barriers for holes by photoemission on MoS₂ and WS₂ of one or more layers. A change of insulator was 1.31 eV off (root mean square), where 0.5 was allowed and predicting no change gives 1.28. The values were 1.0 eV off, and the worst, one each of TiO₂ and ZnO, 2.5 eV. Three changes of channel on silica were 0.95 eV off, against 0.57. Six conduction edges by internal photoemission were from 0.4 eV too low to 1.4 eV too high. These figures are from before hydrogen was tethered to the anions in the melt. The channel's gap, which the barrier for electrons subtracts, is unchecked, as are the density, the permittivity and the bonds.", "properties": {}}, "caveats": ["The barriers rest on the dipoles of the film's faces, which the potential and the assumed amount of hydrogen set, and the standard errors leave that out. The potential feels no long-range field, and nothing keeps a film unpolarised. So a stack's barriers are for the film's middle, between faces whose own can differ by 2 eV. An insulator that is grown on a sheet may meet it quite differently, and its screening of the sheet's gap isn't included.", "A stack has a gap if r²SCAN gives it over 0.3 eV at its one k-point. The others are averaged in, and the mean is unsound if they are the majority.", "By our own rule, a cell is partly crystallised if its cations' strongest Bragg peak is over half a perfect crystal's. Glassy ones have 0.15 to 0.4 of it, and some lie between.", "The hybrid's gaps of these glasses can miss those of real films by about 2 eV either way. Silica's is 9.9 eV against a measured 8.9 (Afanas'ev and Stesmans, 2000).", "The quick quench leaves defects in some films, such as molecules of water, or silicon with under four anions."], "this_stack": {"electron_barrier_ev": 1.191, "hole_barrier_ev": 1.745, "r2scan_gap_at_one_k_point_ev": 1.85}, "mean_of_all_stacks": {"electron_barrier_ev": 1.141, "hole_barrier_ev": 1.794, "percent_with_a_gap": 100.0}, "partly_crystallised": false, "strongest_bragg_peak_of_the_cations": 0.188, "closest_pair_across_without_hydrogen": {"atoms": "Se–O", "angstrom": 2.86}, "hydrogens_on_no_anion": 0, "oxygens_with_two_or_more_hydrogens": 0, "quench_ps": 14.1, "structure_from_learned_potential": {"lattice_angstrom": [[11.424, 0.0, 0.0], [-5.712, 9.894, 0.0], [0.0, 0.0, 26.395]], "sites_fractional": [["W", 0.1643, 0.6712, 0.0724], ["Se", 0.8291, 0.3385, 0.0094], ["Se", 0.8312, 0.3376, 0.1356], ["W", 0.3333, 0.005, 0.0717], ["Se", 0.9951, 0.6687, 0.0103], ["Se", 0.9971, 0.6713, 0.1357], ["W", 0.1666, 0.1728, 0.0713], ["Se", 0.8301, 0.837, 0.0089], ["Se", 0.8305, 0.8389, 0.1349], ["W", 0.3314, 0.5052, 0.0725], ["Se", 0.9992, 0.1728, 0.0093], ["Se", 0.9973, 0.1748, 0.1323], ["W", 0.4977, 0.8382, 0.0724], ["Se", 0.1665, 0.5069, 0.0089], ["Se", 0.1637, 0.5048, 0.1354], ["W", 0.4975, 0.3381, 0.0726], ["Se", 0.1643, 0.0031, 0.0089], ["Se", 0.1658, 0.004, 0.1332], ["W", 0.6635, 0.6711, 0.0726], ["Se", 0.3325, 0.3395, 0.0089], ["Se", 0.3301, 0.3375, 0.1355], ["W", 0.8295, 0.004, 0.0715], ["Se", 0.4975, 0.6713, 0.0094], ["Se", 0.4975, 0.6719, 0.1359], ["W", 0.6637, 0.1715, 0.0724], ["Se", 0.3309, 0.8368, 0.0091], ["Se", 0.3312, 0.8383, 0.1353], ["W", 0.8288, 0.5037, 0.0732], ["Se", 0.4983, 0.1725, 0.0089], ["Se", 0.4978, 0.1713, 0.1356], ["W", 0.9956, 0.8363, 0.072], ["Se", 0.6637, 0.5045, 0.0096], ["Se", 0.6631, 0.5047, 0.1363], ["W", 0.9981, 0.3417, 0.0713], ["Se", 0.6636, 0.0048, 0.0088], ["Se", 0.665, 0.0051, 0.1354], ["Al", 0.2891, 0.1523, 0.5089], ["N", 0.3965, 0.8827, 0.3041], ["N", 0.6113, 0.284, 0.5436], ["O", 0.129, 0.7024, 0.9107], ["O", 0.0001, 0.434, 0.4589], ["N", 0.3622, 0.1684, 0.8446], ["O", 0.0351, 0.601, 0.287], ["N", 0.6754, 0.1946, 0.8175], ["Al", 0.0682, 0.6128, 0.3512], ["Al", 0.3612, 0.8503, 0.3795], ["Al", 0.3041, 0.545, 0.3936], ["O", 0.3254, 0.7165, 0.502], ["Al", 0.5599, 0.7027, 0.6968], ["N", 0.909, 0.0302, 0.3044], ["Al", 0.0514, 0.6815, 0.7774], ["Al", 0.2924, 0.1896, 0.6332], ["N", 0.2645, 0.0639, 0.3751], ["O", 0.5335, 0.0841, 0.3743], ["O", 0.1811, 0.7822, 0.3686], ["Al", 0.7081, 0.4484, 0.5785], ["N", 0.8325, 0.0807, 0.7803], ["O", 0.3258, 0.5674, 0.2862], ["Al", 0.8828, 0.5996, 0.2918], ["Al", 0.2972, 0.4284, 0.7131], ["O", 0.6854, 0.1144, 0.2881], ["Al", 0.5837, 0.3582, 0.2947], ["N", 0.3763, 0.5738, 0.572], ["O", 0.1104, 0.2897, 0.6072], ["O", 0.1217, 0.9648, 0.8636], ["Al", 0.0149, 0.2102, 0.7711], ["O", 0.3648, 0.9293, 0.4396], ["N", 0.9327, 0.3826, 0.643], ["N", 0.899, 0.8464, 0.6756], ["Al", 0.2569, 0.8327, 0.494], ["N", 0.3906, 0.8764, 0.6724], ["O", 0.8585, 0.7606, 0.4702], ["Al", 0.6749, 0.6842, 0.291], ["Al", 0.5543, 0.5054, 0.3644], ["Al", 0.8225, 0.2928, 0.2971], ["O", 0.689, 0.8548, 0.7265], ["N", 0.1114, 0.6141, 0.7281], ["O", 0.2114, 0.331, 0.8791], ["O", 0.7596, 0.4117, 0.2813], ["Al", 0.7856, 0.3891, 0.7973], ["O", 0.8646, 0.8659, 0.8205], ["N", 0.1808, 0.1295, 0.6878], ["N", 0.5806, 0.0471, 0.583], ["N", 0.9011, 0.6104, 0.3687], ["O", 0.0371, 0.3462, 0.8111], ["O", 0.6102, 0.3856, 0.3663], ["Al", 0.7302, 0.8766, 0.7908], ["O", 0.6274, 0.5532, 0.5952], ["Al", 0.0081, 0.2721, 0.6595], ["Al", 0.0068, 0.1483, 0.4724], ["N", 0.647, 0.3531, 0.642], ["Al", 0.7348, 0.1579, 0.7512], ["Al", 0.0133, 0.8141, 0.5059], ["Al", 0.1237, 0.8966, 0.3515], ["N", 0.819, 0.3024, 0.3698], ["Al", 0.5285, 0.2296, 0.8096], ["Al", 0.3196, 0.2074, 0.7318], ["N", 0.1823, 0.9672, 0.4928], ["Al", 0.7622, 0.308, 0.6747], ["Al", 0.4281, 0.7348, 0.3021], ["O", 0.259, 0.8253, 0.5644], ["O", 0.9055, 0.6238, 0.6589], ["Al", 0.7936, 0.924, 0.6661], ["N", 0.6299, 0.58, 0.7063], ["Al", 0.024, 0.5623, 0.6647], ["Al", 0.8041, 0.6811, 0.8221], ["O", 0.1866, 0.6377, 0.6343], ["O", 0.1091, 0.9393, 0.762], ["O", 0.1132, 0.1524, 0.8018], ["N", 0.9743, 0.3041, 0.2695], ["Al", 0.4115, 0.0981, 0.4142], ["N", 0.6225, 0.8115, 0.6342], ["O", 0.6122, 0.7306, 0.5209], ["Al", 0.5683, 0.9504, 0.6388], ["Al", 0.5462, 0.1853, 0.6024], ["O", 0.0788, 0.2766, 0.5163], ["N", 0.4213, 0.7268, 0.3796], ["Al", 0.5137, 0.0706, 0.3046], ["Al", 0.9848, 0.3469, 0.399], ["O", 0.1314, 0.5045, 0.375], ["N", 0.6439, 0.4183, 0.8022], ["O", 0.1099, 0.5085, 0.5482], ["N", 0.9875, 0.1921, 0.409], ["Al", 0.7768, 0.4357, 0.3864], ["N", 0.3058, 0.4846, 0.462], ["Al", 0.3563, 0.4364, 0.2997], ["Al", 0.2885, 0.3928, 0.5942], ["Al", 0.4555, 0.0535, 0.6976], ["Al", 0.9567, 0.1608, 0.5669], ["Al", 0.9956, 0.5577, 0.8846], ["Al", 0.0351, 0.1854, 0.2705], ["Al", 0.2908, 0.9103, 0.6231], ["O", 0.0688, 0.7039, 0.4827], ["O", 0.8565, 0.2408, 0.5522], ["N", 0.8768, 0.5192, 0.5532], ["N", 0.433, 0.2444, 0.4576], ["N", 0.4034, 0.1101, 0.7551], ["O", 0.9936, 0.418, 0.9073], ["Al", 0.5609, 0.5029, 0.7724], ["Al", 0.4209, 0.6334, 0.5037], ["N", 0.9898, 0.9144, 0.3901], ["Al", 0.5641, 0.6713, 0.5864], ["Al", 0.2868, 0.695, 0.6931], ["O", 0.1848, 0.1807, 0.4589], ["Al", 0.0804, 0.9536, 0.6953], ["O", 0.9622, 0.5235, 0.8163], ["Al", 0.9113, 0.0324, 0.3747], ["Al", 0.9419, 0.4119, 0.5747], ["Al", 0.1441, 0.0227, 0.4294], ["Al", 0.7572, 0.1024, 0.8413], ["N", 0.6413, 0.1113, 0.6904], ["N", 0.6121, 0.8052, 0.296], ["Al", 0.8511, 0.7325, 0.4017], ["N", 0.8968, 0.0189, 0.5184], ["N", 0.3677, 0.4265, 0.3724], ["Al", 0.0941, 0.8055, 0.8755], ["N", 0.1002, 0.3362, 0.719], ["O", 0.1324, 0.9592, 0.2896], ["Al", 0.9573, 0.7766, 0.6226], ["Al", 0.7294, 0.9871, 0.3056], ["N", 0.3811, 0.6127, 0.7101], ["Al", 0.6122, 0.3027, 0.4772], ["N", 0.2297, 0.256, 0.2793], ["Al", 0.9611, 0.9161, 0.2712], ["Al", 0.3294, 0.3378, 0.4342], ["Al", 0.7001, 0.1286, 0.4012], ["Al", 0.1382, 0.4385, 0.4938], ["O", 0.1266, 0.8698, 0.6453], ["Al", 0.0308, 0.437, 0.7555], ["Al", 0.6842, 0.1587, 0.5335], ["O", 0.6447, 0.666, 0.8059], ["N", 0.7217, 0.9819, 0.3811], ["Al", 0.2641, 0.9953, 0.8031], ["N", 0.847, 0.7336, 0.2721], ["Al", 0.0325, 0.9796, 0.8132], ["O", 0.9142, 0.6769, 0.8698], ["N", 0.6777, 0.6815, 0.3787], ["Al", 0.9291, 0.5311, 0.4875], ["Al", 0.5621, 0.454, 0.6545], ["N", 0.3853, 0.0973, 0.6361], ["Al", 0.2827, 0.1299, 0.3064], ["Al", 0.0578, 0.3284, 0.8766], ["Al", 0.6087, 0.7969, 0.3745], ["O", 0.892, 0.6766, 0.7648], ["O", 0.0187, 0.0504, 0.2232], ["Al", 0.7981, 0.8355, 0.5165], ["O", 0.7631, 0.447, 0.4534], ["Al", 0.2762, 0.2775, 0.8308], ["N", 0.3683, 0.3668, 0.7685], ["O", 0.2917, 0.2359, 0.566], ["O", 0.6449, 0.9172, 0.8414], ["O", 0.1844, 0.8105, 0.8157], ["N", 0.3739, 0.3754, 0.6543], ["Al", 0.2542, 0.6576, 0.5706], ["N", 0.8898, 0.1523, 0.8921], ["N", 0.545, 0.4991, 0.2906], ["N", 0.4547, 0.1834, 0.2846], ["O", 0.9176, 0.8039, 0.5616], ["N", 0.8433, 0.3467, 0.739], ["Al", 0.8172, 0.6729, 0.705], ["O", 0.6616, 0.1673, 0.4643], ["O", 0.8891, 0.0943, 0.6393], ["H", 0.3091, 0.8602, 0.2857], ["H", 0.0857, 0.0599, 0.1985], ["H", 0.0439, 0.4024, 0.2622], ["H", 0.2561, 0.2542, 0.2421], ["H", 0.8631, 0.1743, 0.9261], ["H", 0.3519, 0.1516, 0.8827], ["H", 0.9041, 0.0727, 0.8993], ["H", 0.5774, 0.8544, 0.8642]]}, "structure_after_r2scan": {"lattice_angstrom": [[11.424, 0.0, 0.0], [-5.712, 9.894, 0.0], [0.0, 0.0, 26.395]], "sites_fractional": [["W", 0.2033, 0.7766, 0.0694], ["Se", 0.8716, 0.4463, 0.0066], ["Se", 0.8702, 0.4446, 0.1332], ["W", 0.3729, 0.1103, 0.0686], ["Se", 0.0368, 0.7784, 0.0066], ["Se", 0.0371, 0.7782, 0.1331], ["W", 0.205, 0.2786, 0.0691], ["Se", 0.8697, 0.9428, 0.0054], ["Se", 0.8645, 0.9401, 0.1308], ["W", 0.3695, 0.6098, 0.0697], ["Se", 0.039, 0.2792, 0.0067], ["Se", 0.0369, 0.276, 0.1325], ["W", 0.5364, 0.9434, 0.0688], ["Se", 0.2035, 0.6096, 0.0065], ["Se", 0.2035, 0.6107, 0.1334], ["W", 0.5365, 0.4432, 0.0691], ["Se", 0.2042, 0.1109, 0.0058], ["Se", 0.2077, 0.1119, 0.1306], ["W", 0.7009, 0.7749, 0.0681], ["Se", 0.3704, 0.4445, 0.0057], ["Se", 0.3708, 0.4439, 0.133], ["W", 0.87, 0.1103, 0.0688], ["Se", 0.5343, 0.7757, 0.0054], ["Se", 0.5369, 0.7774, 0.1323], ["W", 0.7041, 0.2787, 0.0693], ["Se", 0.3691, 0.942, 0.0053], ["Se", 0.371, 0.9436, 0.1324], ["W", 0.87, 0.6115, 0.0697], ["Se", 0.5379, 0.2778, 0.0054], ["Se", 0.5376, 0.2773, 0.1326], ["W", 0.0359, 0.9438, 0.0693], ["Se", 0.7033, 0.6088, 0.0055], ["Se", 0.7021, 0.6104, 0.1325], ["W", 0.0373, 0.4445, 0.0699], ["Se", 0.703, 0.1116, 0.0059], ["Se", 0.7035, 0.1107, 0.1322], ["Al", 0.2819, 0.1318, 0.5093], ["N", 0.3901, 0.8647, 0.3039], ["N", 0.6034, 0.2617, 0.5445], ["O", 0.1111, 0.6718, 0.913], ["O", 0.9921, 0.4137, 0.459], ["N", 0.3515, 0.1405, 0.8467], ["O", 0.0303, 0.5859, 0.2869], ["N", 0.6667, 0.168, 0.8185], ["Al", 0.0624, 0.5956, 0.3512], ["Al", 0.3543, 0.832, 0.379], ["Al", 0.2977, 0.527, 0.3937], ["O", 0.3181, 0.6962, 0.5025], ["Al", 0.5493, 0.6778, 0.698], ["N", 0.9045, 0.0134, 0.3043], ["Al", 0.0402, 0.6555, 0.7791], ["Al", 0.2835, 0.1672, 0.6346], ["N", 0.258, 0.0456, 0.3751], ["O", 0.5259, 0.0636, 0.3744], ["O", 0.1746, 0.7651, 0.3682], ["Al", 0.6997, 0.4261, 0.5795], ["N", 0.8247, 0.0558, 0.7808], ["O", 0.3217, 0.5504, 0.2855], ["Al", 0.8774, 0.5824, 0.2917], ["Al", 0.2873, 0.4035, 0.7139], ["O", 0.6798, 0.0964, 0.2884], ["Al", 0.5784, 0.3409, 0.2948], ["N", 0.3675, 0.5521, 0.5723], ["O", 0.1, 0.2671, 0.6075], ["O", 0.1091, 0.9375, 0.8659], ["Al", 0.0074, 0.1861, 0.7719], ["O", 0.3566, 0.9088, 0.4398], ["N", 0.9232, 0.3593, 0.6439], ["N", 0.8887, 0.8223, 0.6769], ["Al", 0.2493, 0.8124, 0.4944], ["N", 0.3806, 0.852, 0.6727], ["O", 0.8517, 0.7411, 0.4706], ["Al", 0.6715, 0.6681, 0.2931], ["Al", 0.5472, 0.4861, 0.3645], ["Al", 0.8164, 0.2752, 0.2973], ["O", 0.6778, 0.8296, 0.7277], ["N", 0.1019, 0.5899, 0.7294], ["O", 0.2057, 0.3098, 0.8806], ["O", 0.7543, 0.3944, 0.2816], ["Al", 0.7742, 0.3618, 0.7982], ["O", 0.8547, 0.8409, 0.8218], ["N", 0.1709, 0.1055, 0.6889], ["N", 0.5715, 0.0243, 0.5834], ["N", 0.8944, 0.5912, 0.3685], ["O", 0.0292, 0.3215, 0.812], ["O", 0.6039, 0.3669, 0.3664], ["Al", 0.7205, 0.851, 0.7918], ["O", 0.6183, 0.5304, 0.5961], ["Al", 0.9981, 0.248, 0.6602], ["Al", 0.0013, 0.1294, 0.4723], ["N", 0.6374, 0.3293, 0.6427], ["Al", 0.7256, 0.1324, 0.7521], ["Al", 0.0061, 0.7929, 0.5069], ["Al", 0.1167, 0.8788, 0.3506], ["N", 0.8118, 0.2831, 0.3701], ["Al", 0.5177, 0.2011, 0.8113], ["Al", 0.3046, 0.1768, 0.7351], ["N", 0.1754, 0.9459, 0.4934], ["Al", 0.752, 0.283, 0.6755], ["Al", 0.4225, 0.7171, 0.302], ["O", 0.248, 0.8017, 0.5652], ["O", 0.8954, 0.5999, 0.6605], ["Al", 0.7836, 0.9004, 0.6672], ["N", 0.6189, 0.5547, 0.7074], ["Al", 0.0141, 0.5385, 0.666], ["Al", 0.7931, 0.6567, 0.8235], ["O", 0.1766, 0.6126, 0.6352], ["O", 0.0995, 0.9153, 0.7637], ["O", 0.1049, 0.1282, 0.8036], ["N", 0.9689, 0.288, 0.2702], ["Al", 0.4047, 0.0787, 0.4145], ["N", 0.6129, 0.7878, 0.6352], ["O", 0.6043, 0.7092, 0.5214], ["Al", 0.5583, 0.9271, 0.6393], ["Al", 0.5366, 0.1618, 0.6033], ["O", 0.072, 0.2571, 0.5164], ["N", 0.4153, 0.7086, 0.3791], ["Al", 0.5077, 0.0523, 0.3043], ["Al", 0.9784, 0.3281, 0.3988], ["O", 0.1245, 0.4863, 0.375], ["N", 0.6316, 0.3891, 0.803], ["O", 0.1009, 0.4874, 0.5485], ["N", 0.9847, 0.1751, 0.4086], ["Al", 0.7699, 0.4167, 0.3869], ["N", 0.2985, 0.4646, 0.4621], ["Al", 0.352, 0.4198, 0.2991], ["Al", 0.2786, 0.3697, 0.5944], ["Al", 0.4455, 0.0286, 0.6988], ["Al", 0.9493, 0.1405, 0.5664], ["Al", 0.9805, 0.528, 0.8856], ["Al", 0.0306, 0.1701, 0.2706], ["Al", 0.2803, 0.8869, 0.6239], ["O", 0.0607, 0.6828, 0.4827], ["O", 0.848, 0.2198, 0.5527], ["N", 0.8691, 0.4989, 0.5542], ["N", 0.4258, 0.2248, 0.4579], ["N", 0.3912, 0.0814, 0.7572], ["O", 0.9795, 0.3881, 0.9077], ["Al", 0.5502, 0.4758, 0.7735], ["Al", 0.4127, 0.6128, 0.5043], ["N", 0.9836, 0.8954, 0.3898], ["Al", 0.5553, 0.6486, 0.5871], ["Al", 0.2769, 0.6707, 0.694], ["O", 0.1779, 0.1592, 0.4593], ["Al", 0.0704, 0.929, 0.6965], ["O", 0.9508, 0.4967, 0.8172], ["Al", 0.9066, 0.0146, 0.3746], ["Al", 0.9336, 0.3906, 0.5755], ["Al", 0.1371, 0.001, 0.4297], ["Al", 0.7505, 0.0771, 0.8423], ["N", 0.6315, 0.0865, 0.6914], ["N", 0.607, 0.7881, 0.2972], ["Al", 0.8449, 0.7135, 0.4017], ["N", 0.89, 0.9994, 0.5179], ["N", 0.3605, 0.4078, 0.3722], ["Al", 0.0782, 0.7771, 0.8782], ["N", 0.0906, 0.312, 0.7197], ["O", 0.1275, 0.9437, 0.2891], ["Al", 0.9465, 0.7521, 0.6235], ["Al", 0.7249, 0.9701, 0.3059], ["N", 0.371, 0.5883, 0.7116], ["Al", 0.6049, 0.2824, 0.4779], ["N", 0.225, 0.2394, 0.2793], ["Al", 0.957, 0.901, 0.27], ["Al", 0.3207, 0.3174, 0.4339], ["Al", 0.6928, 0.1091, 0.4015], ["Al", 0.1304, 0.4186, 0.4939], ["O", 0.1161, 0.8459, 0.6462], ["Al", 0.0209, 0.4121, 0.7566], ["Al", 0.6751, 0.1361, 0.5341], ["O", 0.6341, 0.6399, 0.8068], ["N", 0.7172, 0.9647, 0.3808], ["Al", 0.2527, 0.9674, 0.8058], ["N", 0.8432, 0.7182, 0.2728], ["Al", 0.0227, 0.9551, 0.8152], ["O", 0.899, 0.6477, 0.8714], ["N", 0.672, 0.6634, 0.3776], ["Al", 0.9213, 0.5103, 0.4882], ["Al", 0.5514, 0.4298, 0.6552], ["N", 0.376, 0.074, 0.6371], ["Al", 0.2777, 0.113, 0.3065], ["Al", 0.0503, 0.3036, 0.8775], ["Al", 0.603, 0.7797, 0.3741], ["O", 0.8815, 0.6517, 0.7663], ["O", 0.0153, 0.0391, 0.2226], ["Al", 0.7909, 0.8159, 0.5171], ["O", 0.7554, 0.4274, 0.4541], ["Al", 0.2684, 0.2533, 0.8327], ["N", 0.3577, 0.34, 0.7695], ["O", 0.283, 0.2138, 0.5666], ["O", 0.6363, 0.892, 0.8422], ["O", 0.1708, 0.7831, 0.8186], ["N", 0.3634, 0.353, 0.6543], ["Al", 0.2451, 0.6357, 0.5714], ["N", 0.8869, 0.1241, 0.8921], ["N", 0.5405, 0.4821, 0.2914], ["N", 0.4494, 0.1661, 0.2849], ["O", 0.909, 0.7833, 0.5624], ["N", 0.8332, 0.321, 0.7399], ["Al", 0.8067, 0.6485, 0.7065], ["O", 0.6534, 0.1467, 0.4647], ["O", 0.8791, 0.0703, 0.6405], ["H", 0.3042, 0.8423, 0.2844], ["H", 0.0869, 0.0555, 0.1989], ["H", 0.0377, 0.3862, 0.262], ["H", 0.2508, 0.2352, 0.2422], ["H", 0.8598, 0.142, 0.9268], ["H", 0.3399, 0.1252, 0.8848], ["H", 0.9022, 0.0444, 0.8976], ["H", 0.5727, 0.8285, 0.866]]}, "definitions": "The barrier for holes is the channel's valence edge less the insulator's, and that for electrons is the insulator's conduction edge less the channel's. By our own rule, the glass's valence edge passes over one filled level for every 20 anions, which in oxides usually puts it 0.2 to 0.7 eV under the highest, and with nitrogen can put it further. Its conduction edge passes over up to as many empty levels that are spread over fewer than ten atoms.", "run_times": ["r²SCAN and HSE06 on the channel in our DFT code, 2 runs (3 to 12 atoms): 24 to 45 s each on 16 vCPUs (AMD EPYC, Intel Xeon).", "melt, quench and vibrations of the glass with PET-MAD, 6 runs (132 atoms): 2,852 to 2,933 s each on 4 vCPUs (AMD EPYC).", "r²SCAN relaxation of the glass in our DFT code, 6 runs (132 atoms): 133 to 817 s each on 16 vCPUs (AMD EPYC, Intel Xeon).", "levels of the glass in our DFT code, once with HSE06 and twice with dielectric-dependent PBE0, 6 runs (132 atoms): 118 to 254 s each on 16 vCPUs (AMD EPYC, Intel Xeon).", "melt and quench of the film with PET-MAD, 16 runs (174 atoms): 2,752 to 4,100 s each on 4 vCPUs (AMD EPYC).", "relaxation of the sheet on the film with PET-MAD and D3, 16 runs (210 atoms): 309 to 1,472 s each on 4 vCPUs (AMD EPYC, Intel Xeon).", "r²SCAN+rVV10 relaxation of the stack in our DFT code, 16 runs (210 atoms): 64 to 132 s each on 16 vCPUs (AMD EPYC, Intel Xeon)."]}